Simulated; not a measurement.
{"formula": "AgMnOTe", "space_group": "P4/nmm", "property": "altermagnetism and spin splitting", "method": {"name": "r²SCAN", "program": "dft", "known_error": "Its classing of a given order agreed with a second analysis for all 137 antiferromagnets in our tests, so it is as sure as the calculated order and structure."}, "notes": ["In the calculated order, spins are opposed in all of the Mn–Mn pairs at 2.94 Å and in none at 3.96 Å. The real crystal's pattern can be another.", "The values leave out spin–orbit coupling.", "The remaining notes are on the crystal's structure and ground state.", "r²SCAN can give a metal moments that are too large, or that the real one lacks, and can choose the wrong order."], "values": {"is_altermagnet": false, "largest_spin_moment_within_a_sphere_μB": 3.73}, "structure": {"origin_choice": 2, "cell": {"a": 3.959, "c": 10.152}, "sites": [["Ag", "2c", 0.25, 0.25, 0.3677], ["Mn", "2c", 0.25, 0.25, 0.9566], ["O", "2a", 0.75, 0.25, 0], ["Te", "2c", 0.25, 0.25, 0.6764]], "relaxed_in": "r²SCAN", "starting_structure": "a calculated one from the Open Quantum Materials Database"}, "ground_state": {"method": "r²SCAN", "program": "dft", "energy_above_hull_meV_per_atom": 81, "magnetic_order": "antiferromagnetic"}, "notes_on_the_results": {"notes": ["It isn't an altermagnet, since an inversion takes one spin's atoms to the other's, which makes the two spins' bands the same at every k-point. None of the orders that were searched is one.", "The remaining notes are on the crystal's structure and ground state.", "The crystal's relaxation began in space group Aem2 with 8 atoms in the primitive cell, and ended within 0.03 Å of the higher symmetry of space group P4/nmm."]}}